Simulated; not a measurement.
{"formula": "Ca8N", "space_group": "Fm-3m", "property": "electric field gradients and quadrupole couplings", "method": {"name": "r²SCAN", "program": "dft", "known_error": "In our tests on 74 crystals, none a known magnet or with a U, 83 quadrupole couplings lay typically 10% from the measured ones, but small ones can be far off, and in four salts with nearly degenerate d orbitals Fe's Mössbauer splittings were mostly 1.6 to 3 times too large."}, "notes": ["The gradients are for atoms at rest. Vzz is the tensor's principal value of largest size. A coupling is the size of eQVzz/h, for the isotope's tabulated quadrupole moment Q (Stone, IAEA, INDC(NDS)-0833, 2021). A site's number counts its element's sites in the structure's order."], "caution": "Some of these results are doubtful; see the notes after them.", "values": {"sites": {"Ca1": {"Vzz_1e21_V_per_m2": 0.0}, "Ca2": {"Vzz_1e21_V_per_m2": -3.27, "asymmetry": 0.0, "Vzz_axis": "along ⟨100⟩ (towards a neighbouring N)", "isotope": "43Ca", "quadrupole_coupling_size_MHz": 3.22, "highest_NQR_line_MHz": 0.691}, "N": {"Vzz_1e21_V_per_m2": 0.0}}}, "structure": {"cell": {"a": 10.872}, "sites": [["Ca", "8c", 0.25, 0.25, 0.25], ["Ca", "24e", 0.2289, 0, 0], ["N", "4a", 0, 0, 0]], "relaxed_in": "r²SCAN", "starting_structure": "a calculated one, made by putting other elements into a structure from the Materials Project or the Crystallography Open Database and relaxing it with the learned potential PET-OMat"}, "ground_state": {"method": "r²SCAN", "program": "dft", "energy_above_hull_meV_per_atom": 51, "magnetic_order": "ferromagnetic"}, "notes_on_the_results": {"notes": ["The run for the nuclei lost most of the crystal's weak moments, so its values aren't those of the magnetic state.", "The remaining notes are on the crystal's structure and ground state.", "The crystal's relaxation moved far from the starting structure.", "The crystal's relaxation began in space group I4/mmm with 9 atoms in the primitive cell, and ended within 0.03 Å of the higher symmetry of space group Fm-3m.", "DFT often gives a metal weak moments that the real one lacks, so this one's may not be real."]}, "run_times": {"this_property": ["r²SCAN single point with electric field gradients, 2 runs (9 atoms, spin-polarised): 43 s (600 k-points) and 58 s (11×11×11 k-mesh) on 16 vCPUs (AMD EPYC)."]}}